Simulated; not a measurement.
{"formula": "TbOsGa3", "space_group": "Pm-3m", "property": "relaxed structure and formation energy", "method": {"name": "r²SCAN", "program": "our DFT code", "known_error": "On compounds of trivalent lanthanides with 4f in the core in our tests, it missed measured volumes by 1.5% and five formation enthalpies by 0.1 eV per atom on average. Its competing phases and elements may have used one too. Put on one zero, their energies agreed within 0.13 meV per atom in nine of ten, but about one magnetic run in fifty ended in another state."}, "notes": ["A learned potential took the relaxation's first steps, and DFT finished it. No distortion of lower symmetry was looked for, except any that an order of spins or orbitals brings, so the crystal may be unstable against one.", "The values with spin–orbit coupling rest on a further run, with no atom moved. All the others leave it out. The coupling's change in the states at the Fermi level is from a coarse mesh of k-points, which in our tests left it up to 0.06 per eV per atom off.", "The hull is built from a list of measured and predicted phases of these elements, in the same method. Most of those were relaxed by a learned potential and then loosely by DFT, which in a few left the potential's cell as it was.", "The states at the Fermi level are averaged over about 0.1 eV.", "A label such as Ga1 counts that element's sites, in the structure's order.", "Our list of phases has no other structure of this formula, so none was compared.", "Tb is calculated as trivalent, with its 4f electrons held in the core, so their moment and levels are left out. Its PAW file is pslibrary's, regenerated with an added f projector that was set by agreement with VASP.", "Holding 4f in the core leaves false steps in formation energy from one lanthanide to the next. The energy above the hull mostly cancels these steps. A frozen 4f shell overstates the lanthanides' contraction. In our r²SCAN tests against measured cells, insulators' volumes were typically 2% too large with Pr or Nd and 1 to 2% too small with Dy to Tm, against 0.5% too large with Y, La or Lu.", "Its values with spin–orbit coupling are our DFT code's without it, plus the changes that VASP finds in r²SCAN, since our DFT code can't add it with our PAW files that hold 4f electrons in the core."], "values": {"formation_energy_eV_per_atom": -0.551, "energy_above_hull_meV_per_atom": 8, "band_gap_eV": 0.0, "states_at_fermi_level_per_eV_per_atom": 0.39, "unenhanced_sommerfeld_coefficient_mJ_per_K2_per_mol_of_atoms": 0.92, "density_g_per_cm3": 10.63, "volume_Å3_per_atom": 17.44, "magnetic_order_without_4f_moments": "none", "formation_energy_with_spin_orbit_eV_per_atom": -0.555, "band_gap_with_spin_orbit_eV": 0.0, "states_at_fermi_level_with_spin_orbit_per_eV_per_atom": 0.4, "dimensions_of_bonding": 3, "is_polar": false, "nearest_neighbours_Å": {"Os–Ga": 2.65, "Tb–Ga": 2.95}, "neighbours": {"Tb": "10 Ga (8 at 2.95 and 2 at 3.20 Å) and 4 Os at 3.20 Å", "Os": "8 Ga at 2.65 Å and 4 Tb at 3.20 Å [cuboctahedron]", "Ga1": "6 Tb at 3.20 Å and 8 Ga at 3.22 Å", "Ga2": "3 Os at 2.65 Å, 4 Ga (3 at 2.67 and 1 at 3.22 Å) and 3 Tb at 2.95 Å"}, "lowest_mixture_of_other_formulas": [{"formula": "Tb2Os3Ga10", "space_group": "P4/mbm", "share_of_atoms": 0.5, "formation_energy_eV_per_atom": -0.49, "structure_is_by_analogy": true}, {"formula": "TbGa2", "space_group": "P6/mmm", "share_of_atoms": 0.4, "formation_energy_eV_per_atom": -0.785, "structure_is_from": "the Materials Project"}, {"formula": "Os", "share_of_atoms": 0.1}], "energy_above_that_mixture_meV_per_atom": 8}, "measured": ["Measured at an unlisted temperature: a = 6.408 Å (Zeitschrift für anorganische und allgemeine Chemie 628, 7, 2002; COD 1536155). The relaxed volume is 0.6% smaller. In the measured cell, the relaxed fractional coordinates put every atom within 0.02 Å of its measured place.", "Measured: volume 17.54 Å³/atom (diffraction)."], "structure": {"cell": {"a": 6.395}, "sites": [["Tb", "3c", 0, 0.5, 0.5], ["Os", "3d", 0.5, 0, 0], ["Ga", "1b", 0.5, 0.5, 0.5], ["Ga", "8g", 0.2089, 0.2089, 0.2089]], "relaxed_in": "r²SCAN", "before_relaxation": {"source": "a measured one from the Crystallography Open Database", "space_group": "Pm-3m", "cell": {"a": 6.408}, "sites": [["Tb", "3c", 0, 0.5, 0.5], ["Os", "3d", 0.5, 0, 0], ["Ga", "1b", 0.5, 0.5, 0.5], ["Ga", "8g", 0.2099, 0.2099, 0.2099]]}}, "notes_on_the_results": {"notes": ["The formation energy is relative to hcp Tb (taken without spin, though weak 5d moments would lower it by about 20 meV per atom), hcp Os and α-Ga.", "The relaxed crystal is itself among the listed phases, one from the Materials Project, and the Materials Project or the COD lists a sample in its space group.", "No lower state came from starting with parallel or opposed spins. The first, coarse run had moments, which died in the relaxation."]}, "run_times": {"relaxation_and_ground_state": ["Our DFT code, r²SCAN single point, 7 runs (15 atoms): from 10 s (128 k-points, light settings) to 26 s (128 k-points, spin-polarised, light settings) on 4 vCPUs (AMD EPYC), summing to 2.1 min.", "Our DFT code, r²SCAN single point, 2 runs (30 atoms, spin-polarised, light settings): 19 s (4×4×4 k-mesh) and 27 s (64 k-points) on 16 vCPUs (AMD EPYC).", "Our DFT code, r²SCAN relaxation, 3 runs (15 atoms): from 12 s (500 k-points, 5 steps) to 16 s (128 k-points, spin-polarised, 4 steps) on 16 vCPUs (AMD EPYC), summing to 41 s.", "Our DFT code, r²SCAN single point with band energies (15 atoms, 256 k-points, bands at 44 k-points): 12 s on 16 vCPUs (AMD EPYC)."]}}